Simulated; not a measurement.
{"material": "amorphous SiO₂/largely crystalline HfO₂ with an oxide layer of Gd, at 10.9×10¹⁴ cations/cm²", "family": "thinner and thicker dipole layers between amorphous silica and largely crystalline hafnia", "design": {"dopant": "Gd", "codopant": null, "share": 50, "cations": 12}, "added_cations_1e14_per_cm2": {"Gd": 10.88}, "method": "Learned potentials made this structure. NEP89 quenched the two films, and PET-MAD relaxed them, and then, with every mass set to 25 u, melted the middle of the stack at 5000 K, held it at 3200 K for 4.5 ps, cooled it to 1400 K in 9 ps and then to 100 K, and relaxed it. r²SCAN in VASP at 420 eV (PAW, Γ point, dipole correction) then relaxed it for up to 12 steps, towards 0.12 eV/Å. Atoms tagged 0 stayed where the potentials put them, and those tagged 2 moved as one body. A threshold shift is the vacuum step of a blank, which is the same stack with a layer of HfO₂, less this stack's. The learned potential is poor for open 4f shells, so it melted Y in place of Gd, and only the DFT relaxation tells the two apart. There Gd is trivalent, with its 4f electrons held in the core, so their levels are left out of the gap. Our DFT code has no PAW file of Eu, Gd or Yb with 4f in the core, so VASP calculated these cells. The undoped ones are our DFT code's. The blank's layer has as many cations as this one. What HSE06 adds to the blank is taken from a blank with eight. No cell was tested for whether bonds still join the silica to the hafnia.", "check_against_measurements": "At this dose the method failed its check. With La, Al and Y, mean shifts from the blank were 0.37 V off, where predicting no shift gives 0.29, though the three came out in the measured order. From the stack with no layer, which wasn't the check's zero, they were 0.20 V off. The measured values were interpolated or scaled from other doses, and the other elements and quantities are unchecked at this one. Measured with Gd alone, in other stacks: about −0.35 V from a cap of unknown dose, though +0.11 V without the gate's silicon overlayer (Caraveo-Frescas et al., Applied Physics Letters, 2012).", "limits": "There is no silicon channel, gate metal or fixed charge, and the layer was put at the interface by hand. The potentials have no explicit long-range electrostatics. PET-MAD's energies favour large dipoles more than r²SCAN's do, so it probably exaggerates differences between layers. The slab's free faces can set its gap. The melt's height is fixed by an assumed volume for each oxide, which the added thickness mostly repeats.", "note": "This is one small glass. Its step scatters from glass to glass by 0.6 to 1.2 V, depending on the layer, so only the mean of many is a prediction. A state's shares are of its weight inside VASP's PAW spheres, and another division would give other shares.", "zero_of_the_shifts": "The blank only adds HfO₂ to HfO₂, which should shift nothing, yet its vacuum step lies 0.41 ± 0.05 V from that of the stack with no layer, for an unknown cause. So the zero of these shifts is unsure by about that much, and those from the blank were mostly more negative than the measured ones.", "threshold_shift_of_all_cells_V": {"mean": -0.701, "standard_error": 0.078, "cells": 128, "mean_from_the_stack_with_no_layer": -0.291}, "r2SCAN": {"vacuum_step_hafnia_less_silica_eV": -1.638, "slab_gap_eV": 3.992, "highest_filled_state_shares": {"O": 0.93, "Si": 0.01, "Hf": 0.0, "Gd": 0.06}, "lowest_empty_state_shares": {"O": 0.16, "Si": 0.0, "Hf": 0.83, "Gd": 0.01}, "threshold_shift_V": -0.165, "largest_force_left_eV_per_angstrom": 0.327, "dopants": {"Gd": {"effective_coordination_number": 5.22, "oxygen_bond_angstrom": 2.29, "share_of_its_oxygens_on_Si": 0.52, "share_of_its_oxygens_on_Hf": 0.48}}, "Si_O_Si_bridges": 37, "oxygens_on_one_Si": 22, "O_O_bonds": 0}, "structure_from_the_learned_potentials": {"cell_angstrom": [10.5, 10.5, 31.0], "elements": "O O Si O O O O O O Si Si O Si Si Si O O O Si O O O Si O O O Si Si O O Si O O O Si O Si O O Si O O O O O Si O Si O Si Si O O Si Si Si O O O O O Si O O O O Si Si O O O O Hf Hf O Hf O O Hf O Hf O O Hf Hf O Hf O Hf O O O O O O Hf O O O O O Hf O Hf O O Hf Hf O O Hf O O O O O O O O O Hf O O O O Hf O O Hf Hf Hf O O Hf O Hf Hf O O O O O Hf O Gd Gd O O O Gd Gd Gd O Gd O Gd O O O Gd O O O Gd O O Gd Gd O O Gd O O O", "tags": "100001000111110101000100000111101001000111011101100111001001000100101010111212121111222121222211111122111121212122212122121122121111222222221122111111111111111111111111111111", "positions_angstrom": [[5.287, 4.074, 10.316], [2.27, 1.735, 8.558], [4.449, 5.534, 6.36], [8.019, 7.15, 5.368], [8.524, 3.012, 6.592], [9.973, 5.121, 10.63], [5.318, 6.712, 5.62], [0.569, 9.319, 8.808], [6.514, 10.289, 7.858], [3.165, 0.848, 9.652], [3.815, 1.792, 14.565], [5.831, 8.826, 9.939], [1.549, 2.863, 11.137], [1.028, 2.791, 14.122], [6.81, 8.898, 8.675], [8.511, 2.277, 18.86], [5.598, 1.404, 5.995], [8.34, 9.042, 9.303], [6.651, 0.181, 6.26], [6.735, 7.722, 7.566], [9.37, 0.597, 8.011], [1.679, 3.194, 12.703], [8.494, 4.187, 7.705], [1.124, 5.967, 8.483], [9.398, 8.479, 7.059], [2.342, 7.92, 7.337], [1.857, 1.486, 6.97], [9.394, 3.609, 10.369], [2.421, 1.511, 10.943], [4.535, 2.157, 13.202], [9.443, 2.167, 17.491], [7.057, 4.287, 8.405], [1.858, 7.92, 13.474], [2.818, 5.676, 6.266], [5.484, 4.293, 8.75], [8.156, 8.975, 16.464], [4.62, 2.615, 6.493], [8.17, 0.663, 5.823], [8.886, 5.684, 7.289], [5.554, 10.004, 11.049], [2.396, 2.628, 15.045], [10.484, 9.232, 11.91], [1.88, 10.378, 6.738], [4.707, 0.791, 10.281], [1.875, 4.257, 10.346], [0.952, 5.619, 10.1], [4.791, 5.529, 7.956], [0.609, 7.828, 12.354], [4.776, 9.388, 12.297], [1.972, 9.331, 7.972], [1.638, 6.504, 7.017], [10.468, 2.451, 10.911], [0.128, 4.099, 14.505], [7.452, 3.589, 19.093], [9.27, 1.555, 6.688], [6.573, 7.714, 5.946], [10.071, 6.92, 13.293], [0.367, 1.914, 6.411], [4.869, 4.063, 5.76], [9.706, 0.598, 17.128], [4.868, 2.918, 8.094], [9.285, 6.987, 6.406], [3.149, 9.836, 8.964], [5.018, 5.721, 16.725], [9.59, 3.572, 8.733], [6.321, 9.27, 5.473], [5.483, 6.205, 15.228], [9.541, 9.507, 8.315], [6.907, 0.347, 11.41], [3.066, 2.214, 6.173], [1.214, 6.909, 11.07], [0.346, 6.641, 6.015], [5.099, 1.786, 17.661], [8.478, 5.064, 21.364], [8.291, 7.079, 20.794], [3.14, 0.783, 24.095], [6.657, 0.746, 22.002], [8.39, 9.875, 23.616], [5.157, 10.154, 21.284], [6.639, 7.47, 25.63], [8.668, 8.86, 21.66], [6.845, 5.437, 14.653], [10.35, 5.788, 21.91], [4.65, 4.769, 21.495], [10.14, 6.031, 24.106], [3.136, 4.657, 25.58], [8.393, 3.366, 25.203], [7.812, 1.942, 13.665], [4.891, 8.618, 25.2], [6.496, 8.643, 21.647], [1.391, 7.147, 23.814], [4.889, 1.902, 23.809], [4.89, 7.149, 23.812], [3.138, 9.907, 25.563], [9.922, 6.49, 16.081], [6.161, 8.737, 17.152], [2.118, 8.978, 20.193], [9.981, 0.451, 22.076], [4.172, 8.663, 16.723], [8.692, 9.904, 19.991], [10.138, 7.469, 25.629], [3.14, 6.03, 24.106], [0.141, 8.418, 21.599], [1.302, 6.955, 20.471], [1.255, 9.294, 17.316], [9.56, 3.337, 21.397], [6.639, 6.033, 24.103], [6.28, 7.262, 20.17], [10.144, 2.217, 25.623], [3.156, 0.67, 18.028], [8.39, 8.621, 25.201], [4.789, 2.202, 15.803], [8.395, 4.625, 23.623], [1.394, 1.901, 23.804], [1.386, 9.873, 23.616], [2.824, 6.992, 18.853], [6.642, 9.913, 25.572], [1.397, 4.985, 19.751], [4.895, 9.874, 23.617], [10.145, 4.659, 25.581], [1.288, 10.198, 21.518], [3.14, 2.213, 25.63], [6.503, 5.753, 21.938], [6.989, 3.461, 20.657], [4.886, 4.623, 23.624], [4.889, 3.366, 25.204], [6.322, 0.258, 17.098], [6.64, 4.66, 25.574], [3.141, 1.856, 19.882], [2.981, 8.94, 18.286], [3.563, 5.286, 18.002], [3.119, 5.95, 21.928], [8.389, 7.15, 23.812], [10.142, 0.782, 24.096], [6.64, 2.22, 25.626], [1.39, 8.617, 25.201], [6.64, 0.784, 24.098], [3.142, 7.467, 25.632], [10.139, 9.911, 25.571], [8.391, 1.901, 23.81], [7.143, 7.636, 18.451], [1.275, 1.461, 20.421], [1.393, 3.366, 25.202], [1.39, 4.622, 23.621], [1.176, 6.106, 14.814], [8.427, 1.555, 21.009], [8.442, 4.878, 19.144], [3.237, 0.266, 14.83], [5.024, 1.104, 19.815], [1.125, 3.806, 21.555], [8.0, 0.557, 15.462], [3.851, 8.678, 14.075], [1.995, 5.376, 16.774], [8.372, 3.809, 14.432], [3.258, 0.396, 21.85], [5.996, 2.488, 11.612], [6.301, 3.328, 18.043], [3.396, 3.226, 21.324], [8.481, 2.722, 16.3], [1.477, 0.792, 16.38], [0.349, 2.905, 17.564], [6.166, 7.759, 15.322], [0.014, 7.166, 19.028], [0.061, 5.236, 17.908], [8.055, 3.274, 11.154], [4.146, 6.465, 14.364], [8.448, 7.579, 14.745], [9.553, 8.912, 18.126], [8.438, 9.629, 13.913], [5.003, 5.668, 19.734], [9.032, 0.339, 12.295], [0.198, 1.421, 14.362], [3.619, 3.257, 18.484], [4.969, 8.863, 19.551]]}, "structure_after_r2SCAN": {"cell_angstrom": [10.5, 10.5, 31.0], "elements": "O O Si O O O O O O Si Si O Si Si Si O O O Si O O O Si O O O Si Si O O Si O O O Si O Si O O Si O O O O O Si O Si O Si Si O O Si Si Si O O O O O Si O O O O Si Si O O O O Hf Hf O Hf O O Hf O Hf O O Hf Hf O Hf O Hf O O O O O O Hf O O O O O Hf O Hf O O Hf Hf O O Hf O O O O O O O O O Hf O O O O Hf O O Hf Hf Hf O O Hf O Hf Hf O O O O O Hf O Gd Gd O O O Gd Gd Gd O Gd O Gd O O O Gd O O O Gd O O Gd Gd O O Gd O O O", "tags": "100001000111110101000100000111101001000111011101100111001001000100101010111212121111222121222211111122111121212122212122121122121111222222221122111111111111111111111111111111", "positions_angstrom": [[5.307, 4.14, 10.314], [2.27, 1.735, 8.558], [4.449, 5.534, 6.36], [8.019, 7.15, 5.368], [8.524, 3.012, 6.592], [10.152, 5.213, 10.62], [5.318, 6.712, 5.62], [0.569, 9.319, 8.808], [6.514, 10.289, 7.858], [3.162, 0.843, 9.643], [3.878, 2.152, 14.469], [5.831, 8.862, 9.941], [1.588, 2.863, 11.082], [1.079, 3.061, 14.082], [6.81, 8.898, 8.675], [8.705, 2.712, 18.578], [5.598, 1.404, 5.995], [8.346, 9.045, 9.313], [6.651, 0.181, 6.26], [6.735, 7.722, 7.566], [9.37, 0.597, 8.011], [1.697, 3.279, 12.613], [8.494, 4.187, 7.705], [1.124, 5.967, 8.483], [9.398, 8.479, 7.059], [2.342, 7.92, 7.337], [1.857, 1.486, 6.97], [9.472, 3.761, 10.367], [2.367, 1.446, 10.935], [4.519, 2.47, 13.063], [9.61, 2.535, 17.205], [7.057, 4.287, 8.405], [2.062, 8.178, 13.284], [2.818, 5.676, 6.266], [5.484, 4.293, 8.75], [8.46, 9.273, 16.131], [4.62, 2.615, 6.493], [8.17, 0.663, 5.823], [8.886, 5.684, 7.289], [5.646, 10.153, 10.939], [2.485, 3.019, 14.953], [10.709, 9.296, 11.571], [1.88, 10.378, 6.738], [4.709, 0.861, 10.21], [1.976, 4.218, 10.255], [1.135, 5.64, 10.079], [4.791, 5.529, 7.956], [0.858, 7.956, 12.152], [5.028, 9.703, 12.329], [1.972, 9.331, 7.972], [1.638, 6.504, 7.017], [10.474, 2.51, 10.874], [0.217, 4.416, 14.348], [7.666, 4.024, 18.861], [9.27, 1.555, 6.688], [6.573, 7.714, 5.946], [10.328, 7.05, 13.07], [0.367, 1.914, 6.411], [4.869, 4.063, 5.76], [9.936, 0.944, 17.014], [4.868, 2.918, 8.094], [9.285, 6.987, 6.406], [3.149, 9.836, 8.964], [5.297, 6.053, 16.567], [9.59, 3.572, 8.733], [6.321, 9.27, 5.473], [5.677, 6.492, 15.039], [9.541, 9.507, 8.315], [7.034, 0.5, 11.081], [3.066, 2.214, 6.173], [1.52, 6.932, 10.983], [0.346, 6.641, 6.015], [5.477, 2.112, 17.414], [8.903, 5.491, 21.062], [8.732, 7.48, 20.478], [3.599, 1.18, 23.791], [7.081, 1.121, 21.738], [8.849, 10.271, 23.312], [5.611, 10.509, 21.012], [7.098, 7.866, 25.325], [9.094, 9.218, 21.388], [6.995, 5.692, 14.406], [10.784, 6.176, 21.626], [5.142, 5.122, 21.219], [10.599, 6.427, 23.802], [3.595, 5.053, 25.276], [8.852, 3.763, 24.898], [7.812, 2.089, 13.382], [5.35, 9.014, 24.896], [6.943, 9.017, 21.357], [1.85, 7.543, 23.51], [5.348, 2.298, 23.505], [5.35, 7.546, 23.507], [3.597, 10.304, 25.259], [10.33, 6.964, 15.932], [6.512, 9.096, 16.855], [2.635, 9.282, 20.047], [10.454, 0.89, 21.795], [4.511, 9.065, 16.488], [9.102, 10.27, 19.745], [10.598, 7.866, 25.325], [3.599, 6.426, 23.802], [0.564, 8.819, 21.341], [1.775, 7.322, 20.237], [1.607, 9.676, 17.256], [9.953, 3.781, 20.964], [7.098, 6.43, 23.799], [6.695, 7.643, 19.879], [10.603, 2.613, 25.319], [3.596, 0.98, 17.906], [8.849, 9.017, 24.897], [4.905, 2.583, 15.649], [8.854, 5.022, 23.319], [1.853, 2.297, 23.5], [1.845, 10.269, 23.312], [3.221, 7.36, 18.602], [7.101, 10.309, 25.268], [1.919, 5.354, 19.465], [5.354, 10.27, 23.313], [10.604, 5.055, 25.276], [1.724, 10.564, 21.24], [3.599, 2.61, 25.325], [6.953, 6.187, 21.666], [7.247, 3.89, 20.442], [5.345, 5.019, 23.32], [5.348, 3.762, 24.9], [6.651, 0.605, 16.756], [7.1, 5.056, 25.27], [3.637, 2.186, 19.715], [3.39, 9.304, 18.1], [3.863, 5.588, 17.847], [3.59, 6.326, 21.651], [8.848, 7.546, 23.508], [10.601, 1.178, 23.792], [7.099, 2.616, 25.321], [1.849, 9.013, 24.897], [7.099, 1.18, 23.794], [3.602, 7.863, 25.328], [10.598, 10.307, 25.267], [8.85, 2.297, 23.506], [7.544, 8.046, 18.17], [1.74, 1.8, 20.122], [1.852, 3.762, 24.898], [1.849, 5.018, 23.317], [1.55, 6.322, 14.6], [8.837, 1.93, 20.695], [8.671, 5.308, 18.901], [3.304, 0.643, 14.769], [5.532, 1.451, 19.553], [1.571, 4.156, 21.256], [8.465, 0.816, 15.11], [3.979, 9.023, 14.055], [2.338, 5.658, 16.59], [8.45, 4.041, 13.977], [3.713, 0.776, 21.57], [6.122, 2.607, 11.631], [6.539, 3.76, 17.787], [3.876, 3.6, 21.102], [8.682, 3.032, 15.974], [1.747, 1.257, 16.481], [0.535, 3.257, 17.319], [6.404, 8.025, 15.098], [0.444, 7.496, 18.854], [0.384, 5.597, 17.678], [8.16, 3.65, 11.251], [4.276, 6.74, 14.258], [8.709, 7.762, 14.489], [9.877, 9.163, 17.847], [8.739, 9.767, 13.558], [5.415, 6.062, 19.483], [9.174, 0.338, 11.822], [0.24, 1.718, 14.386], [3.96, 3.566, 18.301], [5.381, 9.21, 19.29]]}, "run_times": ["melt and quench of 2 cells with the learned potential PET-MAD, 64 runs (174 atoms): 2,160 to 6,438 s each on 4 vCPUs (AMD EPYC, Intel Xeon).", "r²SCAN relaxation in VASP, 128 runs (174 atoms): 1,332 to 7,507 s each on 16 vCPUs (AMD EPYC, Intel Xeon).", "HSE06 single point in VASP, 4 runs (174 atoms): 1,498 to 1,744 s each on 16 vCPUs (AMD EPYC)."]}